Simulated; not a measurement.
{"formula": "NaCeAgSe3", "space_group": "P2_1/m", "property": "spin–orbit splittings at the band edges", "method": {"name": "r²SCAN with spin–orbit coupling", "program": "dft", "known_error": "In our tests on 11 semiconductors with no atom heavier than tellurium, r²SCAN's split-off energies were typically 5% under the measured ones (in Carrier and Wei, arXiv:cond-mat/0403409), while its gaps are usually too narrow, and its spin splittings have had only one test against measurement (Sakano et al., arXiv:1205.3005)."}, "notes": ["The bands, and so the gap, were made self-consistent with spin–orbit coupling, with no atom moved.", "The crystal has an inversion, which with time reversal keeps every level twofold, so no band's spins are split.", "Coordinates of k are in the reciprocal axes of the conventional cell.", "The remaining notes are on the crystal's structure and ground state.", "r²SCAN leaves the 4f electron of trivalent Ce at the Fermi level, which can make an insulator a metal. A partly filled 4f shell has several states in r²SCAN, and a calculation can end in one that is up to 0.1 eV per atom above the lowest.", "r²SCAN+rVV10 puts Cu's and Ag's filled d levels too high, so such a compound's gap is typically 0.6 to 1.1 eV too narrow, and can close."], "caution": "Some of these results are doubtful; see the notes after them.", "structure": {"cell": {"a": 7.665, "b": 4.202, "c": 9.766, "beta": 103.32}, "sites": [["Na", "2e", 0.2635, 0.25, 0.3062], ["Ag", "2e", 0.0844, 0.25, 0.5867], ["Ce", "2e", 0.6989, 0.25, 0.1595], ["Se", "2e", 0.0549, 0.25, 0.848], ["Se", "2e", 0.5652, 0.25, 0.8556], ["Se", "2e", 0.7163, 0.25, 0.4532]], "relaxed_in": "r²SCAN+rVV10", "starting_structure": "a calculated one from the Alexandria database"}, "values": {"r²SCAN_gap_without_the_coupling_eV": 0.32, "r²SCAN_gap_with_the_coupling_eV": 0.23, "valence_top_at": "Γ", "conduction_bottom_at": "near k = (0.06, 0.44, −0.08)", "valence_spin_splitting_meV": 0, "valence_spin_splitting_coefficient_α_eV_Å": 0, "conduction_spin_splitting_meV": 0, "conduction_spin_splitting_coefficient_α_eV_Å": 0}, "ground_state": {"method": "r²SCAN+rVV10", "program": "dft", "energy_above_hull_meV_per_atom": 45, "magnetic_order": "none"}, "notes_on_the_results": {"notes": ["In so narrow a gap the coupling may have inverted the bands, which this calculation doesn't check.", "Without the coupling, neither edge is a threefold level that lies clear of the other bands, so no split-off energy is given.", "The remaining notes are on the crystal's structure and ground state.", "The crystal's relaxation moved far from the starting structure.", "Its Ce comes out tetravalent, with no moment, which is doubtful in a compound without N, O, F or Cl: in our tests Ce was trivalent in all 30 such compounds that had a gap and a measured structure, though most of their formulas ask for that. So the real crystal, if it exists, may have moments on Ce, and then a narrower gap or none, whatever the method's usual error."]}, "run_times": {"this_property": ["r²SCAN single point, 2 runs (12 atoms): 15 s (36 k-points) and 19 s (120 k-points) on 4 vCPUs (Intel Xeon).", "r²SCAN single point with band energies, 2 runs (12 atoms, 80 k-points): 10 s (bands at 38 k-points) and 14 s (bands at 141 k-points) on 16 vCPUs (Intel Xeon).", "r²SCAN single point with band energies (12 atoms, 80 k-points, bands at 10 k-points): 20 s on 4 vCPUs (Intel Xeon).", "r²SCAN+SOC single point with band energies (12 atoms, 48 k-points, with a search for the band edges over many further k-points): 19 s on 16 vCPUs (Intel Xeon).", "Together these used 15 vCPU-minutes."]}}